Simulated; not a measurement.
{"formula": "MgGaAlTe2Se2", "space_group": "C2", "property": "Pockels effect", "method": {"name": "r²SCAN perturbation theory for χ⁽²⁾, the Raman tensors and the Born charges, and r²SCAN+rVV10 finite displacements for the vibrations at Γ, in a clamped cell at 0 K and at low optical frequency", "program": "The DFT code, with our own scripts for combining those by Veithen, Gonze and Ghosez's formula", "known_error": "In our tests on ten bulk crystals with gaps over 1.5 eV in r²SCAN, a main entry was typically 16% from the measured one and 0.6 to 1.3 times it, but three or four times off against films of AlN and GaN, and other entries were rougher."}, "notes": ["r is in Voigt's notation, with x along a, y along b and z normal to both. Symmetry gives the entries that aren't listed, and all change sign in the inverted crystal.", "Each largest value is over all polarisations of the light and directions of the field. The field's sense, which isn't given, is the one that makes r positive, and its parts' signs follow that.", "A field E changes the refractive index n by −n³rE/2.", "The electrons' and the ions' parts are given for the six largest entries only.", "The values leave out spin–orbit coupling.", "The remaining notes are on the crystal's structure and ground state.", "The gap in r²SCAN+rVV10 is typically 20 to 30% too narrow, by our tests.", "With spin–orbit coupling a gap in r²SCAN+rVV10 is usually too narrow, so it needn't be nearer the real one than the gap without."], "values": {"largest_r_pm_per_V": 4.08, "largest_n3r_pm_per_V": 63.9, "largest_n3r_over_the_permittivity_along_the_field_pm_per_V": 7.35, "of_the_largest_r": {"light_polarised": "at θ = 87° from z and φ = 37° from x", "field": "at θ = 90° from z and φ = −145° from x", "electrons_part_pm_per_V": 4.01, "ions_part_pm_per_V": 0.07, "clamped_permittivity_along_the_field": 8.71, "vibrations_that_give_most": [{"frequency_cm-1": 61, "part_pm_per_V": 0.35, "kinetic_energy": "62% on Te, 20% on Se and 10% on Ga"}, {"frequency_cm-1": 106, "part_pm_per_V": 0.25, "kinetic_energy": "85% on Te"}, {"frequency_cm-1": 126, "part_pm_per_V": -0.22, "kinetic_energy": "83% on Se and 12% on Te"}]}, "r_pm_per_V": {"r43": 3.66, "r61": -3.46, "r12": -3.36, "r32": 2.89, "r22": -0.54, "r52": -0.38, "r41": -0.3, "r63": -0.24}, "electrons_parts_pm_per_V": {"r43": 2.83, "r61": -3.35, "r12": -3.45, "r32": 2.84, "r22": -0.5, "r52": -0.23}, "ions_parts_pm_per_V": {"r43": 0.83, "r61": -0.11, "r12": 0.09, "r32": 0.04, "r22": -0.03, "r52": -0.15}, "refractive_indices_for_light_polarised": {"at θ = 68° from z and φ = 0° from x": 2.485, "at θ = 22° from z and φ = 180° from x": 2.52, "along b": 2.525}}, "structure": {"cell": {"a": 8.348, "b": 11.104, "c": 5.912, "beta": 133.16}, "sites": [["Mg", "2a", 0, 0, 0], ["Ga", "2a", 0, 0.4888, 0], ["Al", "2b", 0, 0.7265, 0.5], ["Te", "4c", 0.2255, 0.3485, 0.4847], ["Se", "4c", 0.2275, 0.6212, 0.9876]], "relaxed_in": "r²SCAN+rVV10", "starting_structure": "a calculated one from the Open Quantum Materials Database"}, "ground_state": {"method": "r²SCAN+rVV10", "program": "dft", "energy_above_hull_meV_per_atom": 45, "magnetic_order": "none"}, "notes_on_the_results": {"notes": ["The electrons' response keeps r²SCAN's own gap, which is about 2.1 eV on its k-mesh, though a mesh can miss the band edges. The cell is clamped, as above its acoustic resonances, so the part that a piezoelectric strain adds is left out.", "The product n³r is largest for about the same light and field as r.", "The ratio of n³r to the clamped permittivity along the field is largest for about the same light and field as r."]}, "run_times": {"this_property": ["r²SCAN DFPT Raman tensors and χ⁽²⁾ with their ground state (7 atoms, 4×4×4 k-mesh, 6×6×6 k-mesh for the density and further k-points of its own for the field's response): 7.0 min on 16 vCPUs (Intel Xeon).", "r²SCAN+rVV10 finite-difference Γ-point phonons with their ground state (7 atoms, 75 k-points): 87 s on 16 vCPUs (Intel Xeon).", "r²SCAN DFPT permittivity and Born charges with their ground state (7 atoms, 75 k-points, further k-points of its own for the field's response): 53 s on 16 vCPUs (Intel Xeon).", "Together these used 2.5 vCPU-hours."]}}